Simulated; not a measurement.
{"material": "amorphous Ta₀.₉Sm₀.₁O₂.₄ on monolayer WS₂", "family": "amorphous insulators on monolayer channels", "design": {"channel": "WS2", "host": "Ta", "guest": "Sm", "share": 0.1, "nitrogen": 0}, "what": "one cell of amorphous Ta₀.₉Sm₀.₁O₂.₄", "formula": "Sm3Ta27O72", "method": "Quenched from the melt with the learned potential PET-MAD, which also gave the vibrations, and relaxed with its cell in r²SCAN (our DFT code). The gap with vibrations is from one snapshot, so its difference from the gap at rest is noisy. A gap is at Γ. It passes over one filled level for every 20 anions, and up to as many empty ones that are spread over fewer than ten atoms. The optical permittivity is from r²SCAN in VASP.", "check_against_measurements": {"summary": "This method failed its check, against 20 barriers for holes by photoemission on MoS₂ and WS₂ of one or more layers. A change of insulator was 1.31 eV off (root mean square), where 0.5 was allowed and predicting no change gives 1.28. The values were 1.0 eV off, and the worst, one each of TiO₂ and ZnO, 2.5 eV. Three changes of channel on silica were 0.95 eV off, against 0.57. Six conduction edges by internal photoemission were from 0.4 eV too low to 1.4 eV too high. These figures are from before hydrogen was tethered to the anions in the melt. The channel's gap, which the barrier for electrons subtracts, is unchecked, as are the density, the permittivity and the bonds.", "properties": {}}, "known_limit": "Where our DFT code holds a lanthanide's 4f shell in the core, it uses pslibrary's PAW files with an added f projector. That projector was set by agreement with VASP, so a repeat in VASP isn't wholly independent.", "caveats": ["The learned potential treated Sm as Y. DFT has Sm with its 4f shell in the core, so the edges leave out any 4f levels.", "By our own rule, a cell is partly crystallised if its cations' strongest Bragg peak is over half a perfect crystal's. Glassy ones have 0.15 to 0.4 of it, and some lie between.", "The hybrid's gaps of these glasses can miss those of real films by about 2 eV either way. Silica's is 9.9 eV against a measured 8.9 (Afanas'ev and Stesmans, 2000)."], "quench_ps": 13.8, "partly_crystallised": false, "density_g_cm3": 7.106, "optical_permittivity_zz": 4.001, "gap_ev": {"r2scan": 3.994, "hse06": 5.034, "dielectric_dependent_pbe0": 5.8, "dielectric_dependent_pbe0_with_vibrations": 5.488}, "cations": {"Sm": {"anions_around": 7.333, "median_bond_angstrom": 2.377}, "Ta": {"anions_around": 5.667, "median_bond_angstrom": 1.953}}, "largest_force_left_ev_angstrom": 0.083, "structure_from_learned_potential": {"lattice_angstrom": [[11.654, 0.0, 0.0], [0.0, 11.654, 0.0], [0.0, 0.0, 11.654]], "sites_fractional": [["O", 0.8563, 0.9839, 0.8712], ["O", 0.2542, 0.3487, 0.6593], ["O", 0.9447, 0.958, 0.5496], ["O", 0.433, 0.6929, 0.7905], ["Ta", 0.5527, 0.6007, 0.7], ["O", 0.9434, 0.7415, 0.8915], ["O", 0.42, 0.6195, 0.2683], ["O", 0.2541, 0.7842, 0.9194], ["O", 0.7599, 0.789, 0.5544], ["Ta", 0.1783, 0.0661, 0.8955], ["Sm", 0.0953, 0.7477, 0.7583], ["Ta", 0.9431, 0.5766, 0.2682], ["O", 0.2343, 0.7231, 0.3779], ["O", 0.5174, 0.1307, 0.541], ["Ta", 0.187, 0.2185, 0.6043], ["O", 0.6766, 0.3155, 0.3181], ["O", 0.7737, 0.1645, 0.4871], ["Ta", 0.6169, 0.8968, 0.0236], ["O", 0.5516, 0.7403, 0.0697], ["O", 0.646, 0.7487, 0.7603], ["O", 0.1198, 0.9564, 0.2975], ["O", 0.6257, 0.0909, 0.3381], ["O", 0.5741, 0.922, 0.4769], ["O", 0.2885, 0.0886, 0.6005], ["Ta", 0.7367, 0.0974, 0.8199], ["O", 0.1191, 0.1493, 0.7501], ["Ta", 0.9147, 0.1169, 0.5334], ["Ta", 0.0562, 0.3205, 0.0699], ["O", 0.9954, 0.1142, 0.3936], ["O", 0.8145, 0.9243, 0.3645], ["O", 0.6444, 0.542, 0.1635], ["O", 0.2907, 0.4468, 0.3231], ["O", 0.6571, 0.2332, 0.7748], ["O", 0.2109, 0.9916, 0.0436], ["Ta", 0.4162, 0.009, 0.54], ["Ta", 0.1898, 0.4696, 0.7704], ["O", 0.6377, 0.7625, 0.3092], ["Sm", 0.3323, 0.6878, 0.5692], ["Ta", 0.3343, 0.3259, 0.0132], ["Ta", 0.926, 0.8899, 0.9739], ["O", 0.8807, 0.1297, 0.7026], ["O", 0.9742, 0.4185, 0.9699], ["Ta", 0.8091, 0.3281, 0.229], ["O", 0.9404, 0.9872, 0.1108], ["O", 0.6423, 0.3277, 0.5616], ["Ta", 0.3227, 0.2924, 0.3282], ["Ta", 0.2121, 0.8296, 0.0672], ["Ta", 0.9612, 0.2439, 0.795], ["Ta", 0.6959, 0.3836, 0.7008], ["O", 0.7925, 0.5501, 0.9071], ["O", 0.1918, 0.3983, 0.08], ["O", 0.2961, 0.435, 0.8868], ["O", 0.5267, 0.7236, 0.5794], ["O", 0.8663, 0.1765, 0.2269], ["O", 0.6061, 0.944, 0.1742], ["O", 0.9214, 0.7097, 0.3566], ["O", 0.3327, 0.2568, 0.1733], ["O", 0.8516, 0.359, 0.7283], ["O", 0.2577, 0.8105, 0.6926], ["O", 0.0583, 0.2055, 0.945], ["O", 0.4808, 0.8905, 0.9274], ["O", 0.4343, 0.5334, 0.6234], ["Ta", 0.2673, 0.9072, 0.3397], ["Ta", 0.0002, 0.0747, 0.2343], ["O", 0.9712, 0.3834, 0.1941], ["Ta", 0.6596, 0.9329, 0.3366], ["O", 0.0841, 0.5785, 0.8555], ["O", 0.0588, 0.8096, 0.074], ["O", 0.2169, 0.2376, 0.44], ["O", 0.2949, 0.1936, 0.9393], ["O", 0.3518, 0.0411, 0.3739], ["O", 0.6506, 0.0391, 0.9452], ["O", 0.757, 0.3439, 0.0852], ["O", 0.0932, 0.1837, 0.1706], ["O", 0.8345, 0.4763, 0.3222], ["O", 0.485, 0.3633, 0.021], ["O", 0.7682, 0.8397, 0.0169], ["O", 0.2947, 0.997, 0.8201], ["O", 0.3409, 0.8645, 0.4847], ["O", 0.8443, 0.2071, 0.8982], ["Ta", 0.6284, 0.8473, 0.6397], ["Ta", 0.3749, 0.8421, 0.8112], ["O", 0.095, 0.5491, 0.3017], ["O", 0.4666, 0.9209, 0.6776], ["O", 0.0687, 0.9402, 0.8772], ["O", 0.9977, 0.7423, 0.5935], ["Ta", 0.6162, 0.2226, 0.4383], ["O", 0.0653, 0.3728, 0.7683], ["Ta", 0.2524, 0.604, 0.2725], ["Ta", 0.9011, 0.8108, 0.4908], ["O", 0.3224, 0.8578, 0.1998], ["Sm", 0.6439, 0.4558, 0.9947], ["O", 0.1971, 0.5915, 0.6658], ["O", 0.229, 0.6631, 0.1295], ["O", 0.6902, 0.5363, 0.6348], ["O", 0.5891, 0.4636, 0.8083], ["Ta", 0.9369, 0.5808, 0.949], ["O", 0.69, 0.9892, 0.7017], ["O", 0.4658, 0.2862, 0.3881], ["O", 0.0246, 0.236, 0.5773], ["Ta", 0.5622, 0.6658, 0.2081], ["O", 0.9251, 0.6102, 0.1106]]}, "structure_after_r2scan": {"lattice_angstrom": [[12.334, 0.091, -0.435], [0.091, 11.135, -0.549], [-0.435, -0.549, 11.083]], "sites_fractional": [["O", 0.8521, 0.9751, 0.8842], ["O", 0.2863, 0.3502, 0.7001], ["O", 0.9218, 0.9776, 0.5903], ["O", 0.4286, 0.6953, 0.7554], ["Ta", 0.5345, 0.5797, 0.695], ["O", 0.8878, 0.7059, 0.8581], ["O", 0.3527, 0.564, 0.1482], ["O", 0.2636, 0.7737, 0.9008], ["O", 0.7694, 0.8038, 0.5816], ["Ta", 0.1685, 0.0706, 0.8912], ["Sm", 0.0901, 0.7549, 0.7387], ["Ta", 0.9413, 0.5781, 0.2439], ["O", 0.2393, 0.7342, 0.3561], ["O", 0.5208, 0.1552, 0.5571], ["Ta", 0.1992, 0.2303, 0.5994], ["O", 0.7302, 0.3085, 0.3691], ["O", 0.7733, 0.12, 0.4799], ["Ta", 0.6114, 0.8668, 0.9874], ["O", 0.5502, 0.7006, 0.0277], ["O", 0.6406, 0.809, 0.8106], ["O", 0.1629, 0.9604, 0.289], ["O", 0.6019, 0.0889, 0.3403], ["O", 0.5715, 0.927, 0.4998], ["O", 0.2979, 0.0987, 0.603], ["Ta", 0.732, 0.1065, 0.8491], ["O", 0.1293, 0.1761, 0.754], ["Ta", 0.9232, 0.1132, 0.5013], ["Ta", 0.0817, 0.2998, 0.0847], ["O", 0.9626, 0.962, 0.3796], ["O", 0.752, 0.8729, 0.3617], ["O", 0.5761, 0.5345, 0.1902], ["O", 0.3169, 0.5284, 0.3799], ["O", 0.6692, 0.2667, 0.857], ["O", 0.1899, 0.9906, 0.0424], ["Ta", 0.4285, 0.0244, 0.5455], ["Ta", 0.194, 0.4762, 0.7682], ["O", 0.5133, 0.7741, 0.3003], ["Sm", 0.3313, 0.6796, 0.546], ["Ta", 0.3266, 0.3814, 0.0574], ["Ta", 0.8948, 0.855, 0.9745], ["O", 0.9294, 0.2284, 0.6317], ["O", 0.0175, 0.3931, 0.9418], ["Ta", 0.8308, 0.3146, 0.2551], ["O", 0.957, 0.9614, 0.1235], ["O", 0.6952, 0.2955, 0.6224], ["Ta", 0.3804, 0.3727, 0.3957], ["Ta", 0.1973, 0.8215, 0.0385], ["Ta", 0.9896, 0.2698, 0.7944], ["Ta", 0.7226, 0.4071, 0.7567], ["O", 0.7767, 0.492, 0.9282], ["O", 0.1775, 0.4325, 0.1455], ["O", 0.2682, 0.4722, 0.9252], ["O", 0.555, 0.7095, 0.5867], ["O", 0.9166, 0.1743, 0.3151], ["O", 0.5993, 0.9157, 0.1549], ["O", 0.9123, 0.7235, 0.3254], ["O", 0.3607, 0.3339, 0.2305], ["O", 0.8856, 0.4245, 0.7614], ["O", 0.2526, 0.8266, 0.6758], ["O", 0.0412, 0.1765, 0.9497], ["O", 0.4638, 0.8928, 0.9414], ["O", 0.4422, 0.4983, 0.5789], ["Ta", 0.3007, 0.8916, 0.3212], ["Ta", 0.026, 0.0443, 0.2559], ["O", 0.9673, 0.3723, 0.1775], ["Ta", 0.6139, 0.9194, 0.3271], ["O", 0.0653, 0.5738, 0.8296], ["O", 0.0523, 0.8046, 0.9702], ["O", 0.2748, 0.289, 0.4646], ["O", 0.2323, 0.2472, 0.0102], ["O", 0.3874, 0.031, 0.3682], ["O", 0.6562, 0.0298, 0.961], ["O", 0.7494, 0.2829, 0.1149], ["O", 0.0931, 0.1784, 0.1928], ["O", 0.8276, 0.4901, 0.2922], ["O", 0.4593, 0.3454, 0.0082], ["O", 0.7674, 0.8152, 0.0364], ["O", 0.3064, 0.0253, 0.8402], ["O", 0.362, 0.8639, 0.4827], ["O", 0.8633, 0.1966, 0.8338], ["Ta", 0.6369, 0.8495, 0.6462], ["Ta", 0.368, 0.8675, 0.7955], ["O", 0.0815, 0.556, 0.3184], ["O", 0.4683, 0.9325, 0.6904], ["O", 0.0886, 0.9529, 0.8098], ["O", 0.9882, 0.7432, 0.5604], ["Ta", 0.6391, 0.2177, 0.4653], ["O", 0.0864, 0.3684, 0.6846], ["Ta", 0.2131, 0.5899, 0.2471], ["Ta", 0.888, 0.8343, 0.4808], ["O", 0.3315, 0.8267, 0.1626], ["Sm", 0.6298, 0.4129, 0.0209], ["O", 0.2136, 0.5944, 0.6672], ["O", 0.1579, 0.689, 0.132], ["O", 0.6891, 0.5395, 0.668], ["O", 0.5756, 0.4725, 0.8199], ["Ta", 0.9241, 0.549, 0.9033], ["O", 0.6834, 0.0224, 0.7075], ["O", 0.527, 0.3334, 0.4156], ["O", 0.0834, 0.1622, 0.4886], ["Ta", 0.4878, 0.6601, 0.1641], ["O", 0.9383, 0.6003, 0.077]]}, "run_times": ["r²SCAN and HSE06 on the channel in our DFT code, 2 runs (3 to 12 atoms): 22 to 28 s each on 16 vCPUs (AMD EPYC, Intel Xeon).", "melt, quench and vibrations of the glass with PET-MAD, 6 runs (102 atoms): 1,715 to 2,418 s each on 4 vCPUs (AMD EPYC).", "r²SCAN relaxation of the glass in our DFT code, 6 runs (102 atoms): 250 to 516 s each on 16 vCPUs (AMD EPYC, Intel Xeon).", "levels of the glass in our DFT code, once with HSE06 and twice with dielectric-dependent PBE0, 6 runs (102 atoms): 305 to 469 s each on 16 vCPUs (AMD EPYC, Intel Xeon).", "melt and quench of the film with PET-MAD, 16 runs (114 atoms): 1,420 to 2,032 s each on 4 vCPUs (AMD EPYC).", "relaxation of the sheet on the film with PET-MAD and D3, 16 runs (150 atoms): 316 to 597 s each on 4 vCPUs (AMD EPYC).", "r²SCAN+rVV10 relaxation of the stack in our DFT code, 16 runs (150 atoms): 61 to 243 s each on 16 vCPUs (AMD EPYC, Intel Xeon)."]}